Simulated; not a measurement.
{"formula": "CoSbS", "space_group": "Pbca", "property": "refractive index and optical absorption", "method": {"name": "r²SCAN by independent particles, moved to HSE06's gap, without excitons, local fields, phonons or spin–orbit coupling", "program": "dft"}, "notes": ["The onsets share the error of HSE06's gap. In our tests on eight compounds of Cr, Fe, Co or Ni without moments, HSE06's gap was always wider than the measured one, by 0.5 to 2.3 eV, about as much as it lay above plain r²SCAN's.", "Coordinates of k are in the reciprocal axes of the conventional cell."], "caution": "Some of these results are doubtful; see the notes after them.", "structure": {"cell": {"a": 5.822, "b": 5.947, "c": 11.643}, "sites": [["Co", "8c", 0.0138, 0.166, 0.1155], ["Sb", "8c", 0.1195, 0.0499, 0.3201], ["S", "8c", 0.1319, 0.6883, 0.5652]], "relaxed_in": "r²SCAN", "starting_structure": "a measured one from the Crystallography Open Database"}, "values": {"refractive_index_at_long_wavelengths": 4.14, "electronic_permittivity": 17.1, "refractive_index_at_589_nm": 5.6, "refractive_index_at_589_nm_by_polarisation": {"along a": 5.25, "along b": 5.99, "along c": 5.54}, "birefringence_at_long_wavelengths": 0.052, "birefringence_at_589_nm": 0.746, "abbe_number": null, "onset_of_direct_absorption_at_1_per_μm_eV": 1.56, "onset_above_band_gap_eV": 0.25, "onset_of_direct_absorption_at_10_per_μm_eV": 1.86, "direct_absorption_at_589_nm_per_μm": 24, "efficiency_of_an_ideal_solar_cell_0.5_μm_thick_by_direct_absorption_percent": 26.6}, "measured": ["The measured optical gap is about 0.62 eV, below 200 K, by extrapolating the optical absorption edge, on a single crystal, taken here to be of the form with space group Pbca (Yang et al., Physical Review B, 2021).", "A measured optical gap includes the effect of vibrations, which usually narrow it, by as much as 1 eV in the widest gaps. The exciton's binding lowers it too, and only some calculations include that. It can lie above a calculated one where the gap is indirect or forbidden, or where it is read from a Tauc plot, which depends on the kind of transition that is assumed."], "ground_state": {"method": "r²SCAN", "program": "dft", "energy_above_hull_meV_per_atom": 0, "magnetic_order": "none"}, "notes_on_the_results": {"notes": ["The shift to HSE06's gap, of 0.67 eV, is probably set by d or f levels. It would then be false for the other transitions, and this spectrum far from the real one.", "Every transition is moved up by 0.67 eV, which makes the least direct gap 1.34 eV, as in HSE06. The band gap in HSE06 is 1.31 eV, and without phonons nothing is absorbed between the two.", "The transition across r²SCAN's least direct gap, at a point near k = (0, 0, 0.33), is forbidden or nearly so: its Kane energy 2|p|²/m is under 0.01 eV. The first transition at that point whose mean Kane energy is 1 eV or more lies 1.20 eV higher.", "Some polarisation reaches 1 per μm at 1.48 eV, and at 1.66 eV all of them do, a spread of 0.18 eV. By axis, it is first reached at 1.48 eV along a, 1.56 eV along b and 1.66 eV along c.", "Up to 8 eV, the mean ε₂, smoothed, has a peak of 22 at 3.0 eV.", "Light of 589 nm lies above the direct gap, so the index there is the real part of a complex one, which we haven't tested and which can change fast with the wavelength. The mean index doesn't rise from 656 nm to 486, where it is 5.47 and 4.94, so it has no Abbe number.", "Sunlight (AM1.5G) offers 35.6 mA/cm² above the band gap of 1.31 eV, of which a film 500 nm thick on a mirror, with no reflection at its front, absorbs 28.7. With only the radiative loss of a perfect absorber with that gap, a film's efficiency would be 26.6%. That is as uncertain as the absorption near the edge.", "The shift exceeds the gap that it corrects, so the strength of the absorption near the edge is uncertain. If p, d or f levels of Sb form a band edge, spin–orbit coupling mixes them, which can brighten a weak or forbidden transition, though not one that parity forbids, and can shrink the spread between polarisations.", "If this gap lies between the filled and the empty d levels of Co, HSE06 may overstate it, since in pyrite it sets such levels over 1 eV farther apart than GW does (Zhang and Jiang, 2021, Front. Chem. 9, 747972). The onsets would then be too high, and the index too low.", "The remaining notes are on the crystal's structure and ground state.", "Without spin–orbit coupling, a narrow gap in r²SCAN of a compound of Sb, Te, Hg or Tl can be too wide as well as too narrow."], "on_the_method": {"known_error": "In our test on pyrite, in which so large a shift was set by d levels, this method put the edge of absorption over 1 eV too high."}}, "run_times": {"this_property": ["HSE06 single point with band energies (24 atoms, 75 k-points, bands at 11 k-points): 66 s on 32 vCPUs (AMD EPYC).", "r²SCAN single point with independent-particle optics, 2 runs (24 atoms, 72 k-points): 77 s (1 k-point for the optics, 73 empty bands) and 42 min (122 empty bands) on 4 vCPUs (AMD EPYC).", "Together these used 3.5 vCPU-hours."]}}